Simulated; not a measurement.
{"formula": "Zr3Ni8Au", "space_group": "P3m1", "property": "Mössbauer parameters", "of": {"nucleus": "197Au"}, "method": {"name": "r²SCAN", "program": "dft", "known_error": "Those of linear gold(I) were 11 to 38% too small, and those of square-planar gold(III) up to 1.9 mm/s off, most of all where the measured one is near zero. These runs use the DFT code's usual PAW data, as the ground state did."}, "notes": ["The hyperfine field rests on the calculated magnetic order, leaves out its orbital and dipolar parts, which can be as large, and isn't given as a value. It has hardly been tested at this nucleus, and may be several times off.", "Spin–orbit coupling is left out, which can move the gradients at and beside Au. In our tests it moved some heavy elements' by next to nothing, and Bi's in Bi₂Se₃ by over half.", "The gradients are those of the magnetic state, whose order, uneven filling of the orbitals or slight distortion can give a site a gradient or an asymmetry that the structure's symmetry forbids.", "The line was fitted to shifts from −1.47 to +2.45 mm/s, so one outside that range may be further off."], "caution": "The crystal's structure or ground state is in some doubt; see the notes after the results.", "values": {"sites": {"Au": {"isomer_shift_mm_per_s": null, "quadrupole_splitting_mm_per_s": -0.21, "Vzz_1e21_V_per_m2": -2.02, "asymmetry": 0, "Vzz_axis": "along c (towards a neighbouring Zr)", "contact_hyperfine_field_T": null}}}, "structure": {"cell": {"a": 4.836, "c": 7.953}, "sites": [["Zr", "1a", 0, 0, 0], ["Zr", "1a", 0, 0, 0.3871], ["Zr", "1b", "1/3", "2/3", 0.5545], ["Ni", "1c", "2/3", "1/3", 0.4519], ["Ni", "1c", "2/3", "1/3", 0.9588], ["Ni", "3d", 0.4983, 0.5017, 0.211], ["Ni", "3d", 0.8333, 0.1667, 0.7047], ["Au", "1b", "1/3", "2/3", 0.9109]], "relaxed_in": "r²SCAN", "starting_structure": "a calculated one from the Alexandria database"}, "ground_state": {"method": "r²SCAN", "program": "dft", "energy_above_hull_meV_per_atom": 31, "magnetic_order": "ferromagnetic", "kind_of_order_is_decided_in_this_method": false}, "notes_on_the_results": {"notes": ["The parameters are for atoms at rest. Velocities are for the γ ray of 77.3 keV. The splitting has the sign of eQVzz, for the ground level's tabulated quadrupole moment Q of +547 mb (Stone, IAEA, INDC(NDS)-0833, 2021).", "At Au the isomer shift comes out as +3.49 mm/s.", "At Au the calculation gives a contact hyperfine field of +2.4 T, counted as positive along the crystal's net spin moment.", "By Löwdin's projections in the DFT code, Au's d orbitals hold 9.57 electrons, and dxy + dx²−y² − (dxz + dyz)/2 − dz² is +0.01, with z along the axis of Vzz. These counts move charge from anions to cations, so they compare only between sites with like neighbours, and to about 0.03 electron. A positive imbalance makes Vzz more positive, but uneven p orbitals, which aren't counted, often outweigh it.", "The isomer shift is against a source in Pt, from the density at the nucleus by a straight line that is fitted to the measured shifts of 12 sites. It misses those by nearly a fifth of their range, so the shift isn't given as a value.", "The remaining notes are on the crystal's structure and ground state.", "The magnetic order is undecided, since the lowest states are too close to rank with confidence. DFT often gives a metal weak moments that the real one lacks, so this one's may not be real."]}, "run_times": {"this_property": ["r²SCAN single point with electric field gradients (12 atoms, 1,352 k-points, spin-polarised): 5.5 min on 16 vCPUs (Intel Xeon).", "r²SCAN single point with electric field gradients on a coarser k-mesh as a check (12 atoms, 700 k-points, spin-polarised): 6.7 min on 4 vCPUs (Intel Xeon).", "r²SCAN single point (12 atoms, 700 k-points, spin-polarised): 3.1 min on 16 vCPUs (Intel Xeon).", "Together these used 2.7 vCPU-hours."]}}